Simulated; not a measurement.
{"step": "AlFI3* → AlI3* + F*", "face": "RhAl(110)", "about": "Part of a network of reactions for the thermal atomic layer deposition of RhAl on itself. The slab was cut from the crystal at rev-vdW-DF2's lattice (a = 2.990 Å), and is 6.4 Å thick, with its lowest 50% of atoms held and Al and Rh outermost. In rev-vdW-DF2 it had the lowest surface energy of 8 endings of 5 low-index faces that aren't polar, each in its smallest cell, at chemical potentials midway between those of the film's equilibria with its two neighbouring solids. In rev-vdW-DF2's tests of this slab with Cl, CO and an adatom, a finer k-mesh than the energies' moved an energy of adsorption by up to 0.04 eV (2.3%), a wider cell (where the site was the same) by 0.009 eV (0.5%), and more held layers by 0.06 eV (3.7%), where the percentages are of those energies' mean size.", "method": "Plane-wave PAW DFT in our DFT code. rev-vdW-DF2 made the structures and vibrations, from starts that learned potentials proposed, and r²SCAN+rVV10, optB88-vdW and RPBE are single points on those structures. optB88-vdW is close kin to rev-vdW-DF2, so their agreement shows little, and RPBE has no dispersion, so it binds large fragments too weakly. A star marks what is adsorbed. Each fragment is alone in its cell on a clean face, where a film that grows is crowded and rough. Energies are electronic, with no zero-point energy unless they say so. The slab is Al32Rh32, with its lowest 32 atoms held, in a cell of 1.01 nm² by 25 Å, with a dipole correction. Its k-mesh is 2×2 shifted for structures and 3×3 for energies, which are extrapolated from a Gaussian smearing of 0.2 eV. Each energy had a search for lower electronic states. rev-vdW-DF2's also tested for a magnet, and the other methods have spin only where it found one. Wavenumbers are with the slab held still, so by the reduced mass the stretch of a bond to one of its atoms is too low, by up to about half where that atom is much the lighter. Reactants and products are each at their lowest found, and apart, from runs that aren't among those timed here. For a metal complex that any cycle doses, a whole silane, H2, O2, O3 and N2O, that is only among the forms in which it lands from the gas. Atoms count as bonded within 1.22 times the sum of their covalent radii plus 0.1 Å, and hollows of different stacking aren't told apart.", "search": "The learned potential PET-MAD began 18 scans and 40 guesses with the bonds half made, and refined the lowest, which it also tried at 24 other places. Another learned potential climbed from 32 copies of the lowest tops. DFT tried 1 of the lowest paths, and a lower one may exist. Moves between sites and conformers are taken to be faster than the step. One calculator jumped between all these structures, which is the likely cause of any warning on its trajectory's energy.", "known_errors": ["Against 15 barriers of small molecules on Ru, Rh, Ir and NiAl, derived from measurements (three are those of functionals that match molecular beams, one of them RPBE), the mean absolute error was 0.41 eV (46% of the mean size) in rev-vdW-DF2, 0.50 (55%) in r²SCAN+rVV10, 0.35 (39%) in optB88-vdW and 0.16 (18%) in RPBE. On average rev-vdW-DF2 put the 7 from the gas 0.56 eV (77%) too low, the 5 splittings on the surface 0.29 eV (31%) too low and the 3 recombinations 0.28 eV (22%) too high. In rev-vdW-DF2, 29 differences between them of over 0.2 eV (0.87 on average) were 58% off, and 86% had the right sign. So rev-vdW-DF2 missed our pass mark (0.2 eV and 25%, with differences under 50% off and 85% right in sign). RPBE met it. Trends between faces are barely tested. No measured case had a halogen, a precursor or a large ligand, or was on Mo or a silicide.", "In all 26 whole reactions that were checked against tabulated enthalpies (of metal halides, carbonyls and RuO₄), all four methods put the way from the gaseous precursor to the film too far uphill, by a mean 1.6 to 1.9 eV a molecule (47% to 57% of the mean size). Their spread doesn't show this error, and how it's shared among the steps is unknown.", "A random 162 steps were searched again on PET-MAD alone, about three times as hard and from another seed. In rev-vdW-DF2 its top was over 0.1 eV lower (about 14% of a typical barrier) in 24, and that much higher in 11. Only 10 of the lower ones were converged saddles that lead to the products, and those were at most 0.5 eV lower.", "As a test of the program alone, VASP made r²SCAN+rVV10 single points on the same structures for 1099 steps of smaller fragments without spin. Its barriers differed from our DFT code's by a mean 0.004 eV (0.6% of their mean size), and by at most 0.03."], "outcome": "On the lowest proposed path DFT couldn't converge this step's saddle, so the barrier is only an estimate, which may be too high or too low. The top is no stationary point: DFT relaxed it with its reacting coordinates held where PET-MAD's path was highest, and with springs on any other bond within the adsorbate that was about to part. ", "reaction_energy_eV": {"rev-vdW-DF2": 1.13, "r²SCAN+rVV10": 1.3, "optB88-vdW": 1.05, "RPBE": 1.05, "range": "0.25 eV, 22% of their mean size (0.25 eV without RPBE)", "signs": "agree"}, "in_rev-vdW-DF2": {"apart": {"AlFI3*": "Al to 2 Al and 2 Rh; F to 1 Al; I to 1 Al and 2 Rh (×2)", "AlI3*": "Al to 2 Al and 1 Rh; I to 1 Rh (×3)", "F*": "F to 1 Al"}, "at_the_top": {"bonds_to_the_slab_Å": {"Al1–Rh(s)": [2.45, 2.48], "Al1–Al(s)": [2.82, 3.1], "F2–Al(s)": [1.92, 2.12], "I3–Rh(s)": [2.79, 2.82], "I3–Al(s)": [3.03], "I4–Rh(s)": [2.77, 2.88], "I4–Al(s)": [3.05]}, "own_bonds_Å": {"Al1–I3": 3.13, "Al1–I4": 3.13, "Al1–I5": 2.51}, "bader_charge_e": -0.54, "bader_charges_e": {"Al1": 1.65, "F2": -0.92, "I3": -0.3, "I4": -0.3, "I5": -0.67}, "work_function_eV": {"clean": 5.05, "with_it": 4.88}, "d_band_centre_of_the_bonded_atoms_when_clean_eV": -1.61, "largest_move_of_a_slab_atom_Å": 0.19, "wavenumbers_cm-1": "48i 9 21 34 42 72 75 94 109 115 144 179 189 325 412"}}, "notes": ["Past the top further bonds part, to give AlI* + F* + 2 I*, so the path doesn't end at the equation's products, and any backward rate follows only from detailed balance."], "run_times": ["a search for a fragment's poses with the learned potential PET-MAD (69 atoms): 391 s on 16 vCPUs (AMD EPYC).", "a search for a step's saddles with the learned potential PET-MAD (69 atoms): 950 s on 16 vCPUs (AMD EPYC).", "rev-vdW-DF2 search for a saddle and its ends in our DFT code, with the learned potential PET-MAD choosing the steps (69 atoms): 1,313 s on 16 vCPUs (AMD EPYC).", "rev-vdW-DF2 relaxation of a slab in our DFT code (64 atoms): 21 s on 16 vCPUs (AMD EPYC).", "rev-vdW-DF2 single point on a slab in our DFT code, with a search for lower electronic states, 3 runs (64 to 69 atoms): 12 to 172 s each on 16 vCPUs (AMD EPYC).", "r²SCAN+rVV10 single point on a slab in our DFT code, with a search for lower electronic states, 2 runs (64 to 69 atoms): 72 to 90 s each on 16 vCPUs (AMD EPYC).", "optB88-vdW single point on a slab in our DFT code, with a search for lower electronic states, 2 runs (64 to 69 atoms): 21 to 119 s each on 16 vCPUs (AMD EPYC, Intel Xeon).", "RPBE single point on a slab in our DFT code, with a search for lower electronic states, 2 runs (64 to 69 atoms): 18 to 95 s each on 16 vCPUs (AMD EPYC, Intel Xeon).", "searches for saddles and their ends with a learned potential, and not DFT (69 atoms): 17 s on one shared H100.", "rev-vdW-DF2 force constants of an adsorbate by finite differences in our DFT code (69 atoms): 693 s on 16 vCPUs (Intel Xeon)."]}